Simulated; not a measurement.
{"formula": "CaMgAu2Al", "space_group": "I-4m2", "property": "plasma frequency and Fermi velocity", "method": {"name": "r²SCAN", "program": "The DFT code and BoltzTraP2 26.3.1", "known_error": "In our tests on 28 metals, its plasma frequencies missed the measured ones by 13% in the median and were mostly too high, most of all in the magnets Fe and FeSn, at 1.7 and 2.6 times the measured."}, "notes": ["BoltzTraP2 interpolated the bands from 180 irreducible k-points. The sums over the Fermi surface are at 300 K, without spin–orbit coupling. The plasma frequency is Drude's, unscreened. All electrons are taken to have one mean free path λ, which isn't calculated. Correlations that make electrons heavier are left out."], "structure": {"cell": {"a": 4.22, "c": 11.882}, "sites": [["Ca", "2a", 0, 0, 0], ["Mg", "2c", 0, 0.5, 0.25], ["Au", "4e", 0, 0, 0.3838], ["Al", "2d", 0, 0.5, 0.75]], "relaxed_in": "r²SCAN", "starting_structure": "a calculated one from the Alexandria database"}, "values": {"plasma_frequency_eV": 5.83, "rms_fermi_velocity_1e5_m_per_s": 7.52, "resistivity_times_mean_free_path_1e-16_ohm_m2": 11.7, "lowest_plasma_frequency_eV": 5.3, "highest_plasma_frequency_eV": 6.08, "resistivity_times_mean_free_path_along_best_axis_1e-16_ohm_m2": 10.3, "resistivity_times_mean_free_path_along_worst_axis_1e-16_ohm_m2": 16.2}, "ground_state": {"method": "r²SCAN", "program": "dft", "energy_above_hull_meV_per_atom": 34, "magnetic_order": "none"}, "notes_on_the_results": {"notes": ["The plasma frequency is 6.08 eV in the ab plane and 5.30 along c, with a root mean square of 5.83. On their own k-mesh, these sums have 0.49 states per eV and atom at the Fermi level.", "The resistivity times λ is 10.3 × 10⁻¹⁶ Ω m² in the ab plane and 16.2 along c, with a harmonic mean of 11.7."]}, "run_times": {"this_property": ["r²SCAN single point with band energies, 3 runs (5 atoms, 400 k-points): from 14 s (bands at 87 k-points) to 31 s (bands at 320 k-points) on 4 vCPUs (AMD EPYC), summing to 64 s.", "BoltzTraP2, band interpolation and Boltzmann transport, 2 runs (5 atoms, 5 bands): 11 s (87 irreducible k-points) and 12 s (180 irreducible k-points) on 4 vCPUs (AMD EPYC).", "Together these used 5.8 vCPU-minutes."]}}